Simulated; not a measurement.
{"formula": "BaSr2F6", "space_group": "I4/mmm", "property": "point defect", "of": {"defect": "S on F's site", "site": ["F", "4d", 0, 0.5, 0.25]}, "method": {"name": "HSE06 supercell at one k-point, with the atoms held where r²SCAN left them after a search in PBEsol, and corrected for its size", "program": "VASP 6.6.1, with our DFT code for the band gap and the permittivities, and pydefect 0.10.1 for the correction"}, "notes": ["The remaining notes are on the crystal's structure and ground state.", "The gap of a halide in r²SCAN is typically 25 to 35% too narrow, by our tests."], "caution": "Some of these results are doubtful; see the notes after them.", "structure": {"cell": {"a": 4.177, "c": 17.895}, "sites": [["Ba", "2a", 0, 0, 0], ["Sr", "4e", 0, 0, 0.3295], ["F", "4d", 0, 0.5, 0.25], ["F", "8g", 0, 0.5, 0.0904]], "relaxed_in": "r²SCAN", "starting_structure": "a calculated one from the Alexandria database"}, "values": {"host_band_gap_eV": 8.66, "stable_charges": [3, 1, 0, -1], "further_charges_may_be_stable": true, "transition_levels": [{"charges": "+3/+1", "above_valence_band_eV": 2.27, "below_conduction_band_eV": 6.39}, {"charges": "+1/0", "above_valence_band_eV": 3.77, "below_conduction_band_eV": 4.89}, {"charges": "0/-1", "above_valence_band_eV": 4.78, "below_conduction_band_eV": 3.88}]}, "ground_state": {"method": "r²SCAN", "program": "our DFT code", "energy_above_hull_meV_per_atom": 14, "magnetic_order": "none"}, "notes_on_the_results": {"notes": ["Charges from +3 to −1 were calculated, in a supercell of 81 atoms whose images lie 12.5 Å apart. There, at one mean-value k-point, away from Γ, VASP relaxed 17 defect structures with PBEsol, and then, with r²SCAN, the best at each charge that the defect held. A relaxation stops, often at its first step in the second functional, once it is predicted to gain under 4 meV more in the first or 8 meV in the second, and that gain is counted. One that runs out of steps may have up to 50 meV left. The size correction (after Kumagai and Oba) uses a static permittivity of 7.1. Of two sites it is on the one that is lowest at a charge of −1, by 0.00 eV in PBEsol. Its other charges were started only there, and on another site its levels may differ.", "VASP then ran HSE06 on five of the defect's structures and on the perfect cell, with the atoms held. Those are the states that were stable in r²SCAN or might become so, and the hybrid hasn't tested any other charge. The valence-band top is the perfect cell's highest level, moved by r²SCAN's step from its k-point to the true top, and the gap of 8.7 eV is HSE06's by our DFT code.", "As the Fermi level rises through the gap, the defect's charge goes from +3 to +1, then 0, then −1. (+3/+1) lies 2.27 eV above the valence-band top and 6.39 eV below the conduction-band bottom. It takes more than one electron at once, but there the charge +2 lies 0.04 eV higher, so near that a negative U isn't shown. (+1/0) lies 3.77 eV above the valence-band top and 4.89 eV below the conduction-band bottom. (0/−1) lies 4.78 eV above the valence-band top and 3.88 eV below the conduction-band bottom.", "Counting from the valence-band top, the study from r²SCAN's energies, in the same gap, has (+3/+2) at 2.07 eV; (+2/+1) at 2.37 eV; (+1/0) at 3.59 eV; (0/−1) at 4.82 eV.", "At a charge of −1, it has 4 Sr at 2.67 Å and 6 F at 3.08 to 3.17 Å, where F had 4 Sr at 2.53 Å and 6 F at 2.86 to 2.95 Å. At a charge of 0, with one unpaired electron and 80% of the atoms' spin on one S, it has 4 Sr at 2.75 Å and 6 F at 2.75 to 3.12 Å, where F had 4 Sr at 2.53 Å and 6 F at 2.86 to 2.95 Å. At a charge of +1, it has 6 F at 2.00 to 3.12 Å, where F had 4 Sr at 2.53 Å and 6 F at 2.86 to 2.95 Å (of which 4 Sr are now 2.80 Å away), and 2 F atoms have moved 0.8 to 0.9 Å towards the defect's site. At a charge of +3, it has 4 F at 1.88 to 1.92 Å and 1 Sr at 2.71 Å, where F had 4 Sr at 2.53 Å and 6 F at 2.86 to 2.95 Å (of which 3 Sr are now 3.36 to 4.65 Å away and 3 F are now 3.90 to 4.54 Å away), and lies 2.1 Å off the site, and one F atom has moved 1.8 Å towards the defect's site.", "No charge more positive than +3 was calculated, though it may reach one, so a level may be missing. At a charge of +3 it has moved so far that it is really an interstitial beside a vacancy. Only the nearest neighbours are listed, so longer bonds may be left out.", "HSE06 often makes so wide a gap too narrow, by a few tenths of an eV or, in the widest, by over 2 eV, so levels may lie further from one edge or both than is given, and one just inside the true gap may be missed."], "on_the_method": {"known_error": "Only two deep acceptors' levels were checked, which were 0.06 and 0.13 eV deeper than measured."}}, "run_times": {"this_property": ["Our DFT code, r²SCAN single point (9 atoms, 64 k-points): 6 s on 4 vCPUs (AMD EPYC).", "Our DFT code, HSE06 single point with band energies (9 atoms, 75 k-points, bands at 4 k-points): 39 s on 16 vCPUs (AMD EPYC).", "Our DFT code, r²SCAN single point with band energies (9 atoms, 147 k-points, bands at 4 k-points): 7 s on 4 vCPUs (AMD EPYC).", "Our DFT code, r²SCAN DFPT Γ-point phonons, permittivity and Born charges with their ground state (9 atoms, 64 k-points, further k-points of its own for the field's response): 15 s on 16 vCPUs (AMD EPYC).", "pydefect, finite-size charge corrections, 22 runs: 2 to 3 s each on 4 vCPUs, summing to 51 s.", "Its runs, timed or not, include those on the perfect crystal, and the semilocal search for the defect's structures."]}}